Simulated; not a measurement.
{"material": "amorphous Si₅₆Mg₄₄ oxide", "family": "silicate glasses and oxynitrides", "design": {"base": "Si", "second": "Mg", "second_percent": 44, "third": null, "third_percent": 0, "fourth": null, "fourth_percent": 0, "nitrogen": 0}, "nominal_atomic_percent": {"Mg": 17.19, "O": 60.94, "Si": 21.88}, "method": "The learned potential PET-MAD-S 1.6 cooled 6 melts of about 100 atoms (starting temperature 3500 to 4200 K) at 77 to 93 K/ps, with its pressure corrected to DFT's, to 45% of their starting temperature, and then to 300 K in a few ps. r²SCAN+rVV10 then relaxed each glass's atoms and volume at 0 K. Springs kept the hot anions from pairing. So fast a quench leaves more disorder than a real glass has, and the composition may really crystallise or unmix. VASP then calculated the cells in r²SCAN+rVV10 at one k-point, without spin. A cell counts as relaxed if no force is over 0.15 eV/Å. A learned potential proposes how the ions follow a strain or a field, and directions in which it slides are pinned. That can leave one cell's modulus a fifth too high. The moduli are Voigt's averages, an upper bound. Neighbours are counted within 1.32 times the cation's usual distance to its three nearest anions, and their means are over the cations. The mean bond length averages each kind of bond's median. The formation energy is from the elements' crystals and molecules, whose runs had their own cutoff and k-meshes, with no correction. The electrons' responses are plain r²SCAN's. The spectrum is of independent electrons on a finer mesh, with the empty bands raised by HSE06's shift. Tauc's line is fitted where α is 30,000 to 200,000 per cm, and no gap is given where it ends well below the cells' lowest transitions. The index is at 633 nm, from ε∞ in a finite field, with that spectrum's dispersion.", "check_against_measurements": {"summary": "Against measurements on dense films and bulk glasses of oxides and oxynitrides, this method's mean error, and its root-mean-square error in a change, were: density 1% low and 5% (45 cases); Young's modulus 18% low and 21% (29 cases); index 1% high and 3% (34 cases); dielectric constant κ 3% low and 37% (76 cases); Tauc gap 13% low and 23% (31 cases, and 1 with no value). Over amorphous materials of all sorts, they were 1% high and 2% for 50 bond lengths, and 1% high and 13% for 53 coordination numbers. No formation energy or thermal conductivity was compared.", "properties": {"density": {"bar": "met", "least_change_taken_as_resolved": "12%"}, "Young's modulus": {"bar": "missed, with an error in a change of 21% (23% among films), against a bar of 11% and 64% for predicting no change", "least_change_taken_as_resolved": "26%"}, "refractive index": {"bar": "missed, with an error in a change of 4.1% among films, against a bar of 3.5% and 19% for predicting no change", "least_change_taken_as_resolved": "7%"}, "dielectric constant κ": {"bar": "missed, with an error in a change of 37% (45% among films), against a bar of 15% and 90% for predicting no change", "least_change_taken_as_resolved": "57%"}, "Tauc gap": {"bar": "missed, with an error in a change of 23%, against a bar of 9% and 39% for predicting no change", "least_change_taken_as_resolved": "26%"}, "mean bond length": {"bar": "missed, with an error in a change of 2.7% among films, against a bar of 2% and 22% for predicting no change", "least_change_taken_as_resolved": "4%"}, "mean coordination number": {"bar": "missed, with an error in a change of 13% (15% among films), against a bar of 10% and 69% for predicting no change", "least_change_taken_as_resolved": "17%"}}}, "density_g_per_cm3": {"mean": 2.722, "standard_error": 0.028, "cells": 6}, "youngs_modulus_gpa": {"mean": 93.201, "standard_error": 4.065, "cells": 6}, "refractive_index": {"mean": 1.585, "standard_error": 0.004, "cells": 4}, "static_dielectric_constant": {"mean": 6.704, "standard_error": 0.27, "cells": 4}, "tauc_gap_ev": {"mean": 5.9, "standard_error": 0.092, "cells": 4}, "mean_coordination": {"mean": 4.345, "standard_error": 0.023, "cells": 6}, "mean_bond_length_angstrom": {"mean": 1.82, "standard_error": 0.004, "cells": 6}, "formation_energy_ev_per_atom": {"mean": -2.983, "standard_error": 0.004, "cells": 6}, "reuss_lower_bound_on_youngs_modulus_gpa": 84.528, "neighbours": {"Mg": {"O": {"number": 4.786, "median_distance_angstrom": 2.03}}, "O": {"Mg": {"number": 1.343, "median_distance_angstrom": 2.03}, "Si": {"number": 1.439, "median_distance_angstrom": 1.624}}, "Si": {"O": {"number": 4.0, "median_distance_angstrom": 1.624}}}, "spectrum": {"note": "Near and below the gap it includes the defect states that so fast a quench leaves.", "photon_energy_ev": [4.9, 5.4, 5.9, 6.4, 6.9, 7.4, 7.9, 8.4, 8.9], "epsilon_2": [0.0, 0.001, 0.014, 0.042, 0.134, 0.284, 0.446, 0.632, 0.834]}, "notes_on_the_results": {"remarks": ["HSE06's highest filled and lowest empty levels at Γ, which may be a defect's, lie 5.67, 5.30, 5.90, 5.77 eV apart in the cells. It puts the six levels on each side of the gap 1.15 eV further apart, on average, than r²SCAN does.", "Tauc's line is fitted to the cells' mean r²SCAN spectrum of independent electrons, raised by that much, where α is 30,000 to 200,000 cm⁻¹. α first reaches 10,000 cm⁻¹ at 6.50 eV and 100,000 cm⁻¹ at 7.95 eV.", "The cells' own indices are 1.583, 1.595, 1.588, 1.574, and those cells' mean density is 2.754 g/cm³."]}, "run_times": ["melt and quench on the learned potential PET-MAD-S 1.6, 4 runs (100 to 102 atoms): 5,545 to 8,483 s each on 4 vCPUs (AMD EPYC).", "r²SCAN+rVV10 relaxation in VASP, 6 runs (100 to 102 atoms): 176 to 380 s each on 16 vCPUs (AMD EPYC, Intel Xeon).", "r²SCAN response to a field in VASP, 4 runs (100 to 102 atoms): 660 to 956 s each on 16 vCPUs (AMD EPYC).", "r²SCAN+rVV10 force constants in VASP, 4 runs (100 to 102 atoms): 433 to 696 s each on 16 vCPUs (AMD EPYC, Intel Xeon).", "r²SCAN+rVV10 elastic constants in VASP, 6 runs (100 to 102 atoms): 615 to 2,282 s each on 16 vCPUs (AMD EPYC, Intel Xeon).", "HSE06 levels in VASP, 4 runs (100 to 102 atoms): 110 to 140 s each on 16 vCPUs (AMD EPYC, Intel Xeon).", "r²SCAN optical spectrum in VASP, 4 runs (100 to 102 atoms): 346 to 612 s each on 16 vCPUs (AMD EPYC, Intel Xeon).", "melt and quench on the learned potential PET-MAD-S 1.6 (with VASP's single points, to correct its pressure), 2 runs (100 atoms): 5,163 to 6,474 s each on 4 vCPUs (AMD EPYC, Intel Xeon)."]}